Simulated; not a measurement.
{"formula": "LiV(HPO4)2", "space_group": "P2_12_12", "property": "relaxed structure and formation energy", "method": {"name": "r²SCAN+U (U = 1 eV on V)", "program": "dft", "known_error": "On oxides and halides with a U in our tests, it missed measured formation enthalpies by 0.03 eV per atom and volumes by 1% on average. Its competing phases and elements may have used any of our builds. Put on one zero, their energies agreed within 0.13 meV per atom in nine of ten, but about one magnetic run in fifty ended in another state."}, "notes": ["A learned potential took the relaxation's first steps, and DFT finished it. No distortion of lower symmetry was looked for, except any that an order of spins or orbitals brings, so the crystal may be unstable against one.", "The hull is built from a list of measured and predicted phases of these elements, in the same method. Most of those were relaxed by a learned potential and then loosely by DFT, which in a few left the potential's cell as it was.", "The energies of the metals with a U, and of O₂, F₂ and Cl₂, each have a shift that is fitted to measured formation enthalpies.", "A label such as O1 counts that element's sites, in the structure's order.", "The formation energy is relative to bcc Li, V's fitted energy, H₂ molecules, black P (measured enthalpies usually start from red P or else from white P, which lies higher) and O₂'s fitted energy.", "In our tests on oxides, the gap in r²SCAN with a U missed measured ones by 0.5 eV on average, and was about as often too wide as too narrow.", "r²SCAN+U can choose the wrong magnetic order, or give one to a crystal that really has none."], "caution": "Some of these results are doubtful; see the notes after them.", "structure": {"cell": {"a": 6.825, "b": 7.701, "c": 5.349}, "sites": [["Li", "2a", 0, 0, 0.0708], ["V", "2b", 0, 0.5, 0.757], ["H", "4c", 0.0055, 0.204, 0.4367], ["P", "4c", 0.2207, 0.65, 0.2614], ["O", "4c", 0.0489, 0.7885, 0.2641], ["O", "4c", 0.0786, 0.2391, 0.733], ["O", "4c", 0.1987, 0.5393, 0.4949], ["O", "4c", 0.2057, 0.5451, 0.0196]], "relaxed_in": "r²SCAN+U (U = 1 eV on V)", "before_relaxation": {"source": "a calculated one from the Materials Project", "space_group": "P2_12_12", "cell": {"a": 6.936, "b": 7.966, "c": 5.385}, "sites": [["Li", "2a", 0, 0, 0.0835], ["V", "2b", 0, 0.5, 0.7579], ["H", "4c", 0.0144, 0.2129, 0.4374], ["P", "4c", 0.2183, 0.654, 0.2627], ["O", "4c", 0.0452, 0.7864, 0.2653], ["O", "4c", 0.0855, 0.2462, 0.7271], ["O", "4c", 0.1987, 0.5447, 0.4953], ["O", "4c", 0.2075, 0.5519, 0.02]]}}, "values": {"formation_energy_eV_per_atom": -2.271, "energy_above_hull_meV_per_atom": 4, "band_gap_eV": 1.43, "gap_is_direct": true, "least_direct_gap_eV": 1.43, "density_g_per_cm3": 2.95, "volume_Å3_per_atom": 10.04, "magnetic_order": "ferromagnetic", "kind_of_order_is_decided_in_this_method": false, "net_moment_μB_per_formula_unit": 2.0, "dimensions_of_bonding": 3, "is_polar": false, "nearest_neighbours_Å": {"H–O": 1.0, "P–O": 1.52, "Li–O": 1.96, "V–O": 1.97}, "neighbours": {"Li": "6 O (2 at 1.96, 2 at 2.10 and 2 at 2.64 Å) [2 more O at 3.12 Å]", "V": "6 O (2 at 1.97, 2 at 2.02 and 2 at 2.08 Å) [VO₆ octahedron, angles 86 to 93°]", "H": "1 O at 1.00 Å, facing 1 O at 1.68 Å (O–H···O 167°)", "P": "4 O (1 at 1.52, 2 at 1.53 and 1 at 1.58 Å)", "O1": "1 H at 1.00 Å, 1 P at 1.58 Å and 1 Li at 1.96 Å", "O2": "1 P at 1.53 Å, 1 V at 2.08 Å (P–O–V 131°) and 1 Li at 2.64 Å", "O3": "1 P at 1.52 Å and 1 V at 1.97 Å (P–O–V 138°)", "O4": "1 P at 1.53 Å, 1 V at 2.02 Å and 1 Li at 2.10 Å"}, "shortest_distances_of_other_pairs_Å": {"Li–P": 2.85, "Li–V": 3.53}, "lowest_mixture_of_other_formulas": [{"formula": "LiVP2O7", "space_group": "P2_1", "share_of_atoms": 0.393, "formation_energy_eV_per_atom": -2.587, "structure_is_from": "the Materials Project"}, {"formula": "VPO4·H2O", "space_group": "C2/c", "share_of_atoms": 0.321, "formation_energy_eV_per_atom": -2.11, "structure_is_by_analogy": true}, {"formula": "LiH2PO4", "space_group": "Pna2_1", "share_of_atoms": 0.286, "formation_energy_eV_per_atom": -2.031, "structure_is_from": "the Materials Project"}], "energy_above_that_mixture_meV_per_atom": 4}, "notes_on_the_results": {"notes": ["Another state ties with parallel spins, which are shown by convention.", "The lowest orders that were compared lie within 1 meV per magnetic atom of each other, so in this method the crystal would order only below about 10 K, if at all, unless other pairs of spins couple more strongly.", "Through its 6 O, Li shares edges with 2 P, and corners with 4 V and 2 P. Through its 6 O, V shares corners with 4 Li and 6 P. Through its 4 O, P shares an edge with 1 Li, and corners with 1 Li and 3 V.", "Another structure of this formula, one from the Materials Project in space group Cc, lies 12 meV per atom above the crystal.", "The magnetic order is undecided, since the lowest states are too close to rank with confidence.", "The gap depends on the order: in r²SCAN+U and on the same k-points, another state, with opposed spins and no net moment, has a gap that is 0.34 eV wider.", "Occupations of the d shells' natural orbitals, out of 1 for each spin, with U = 1 eV on V: V, majority 0.99 × 2, 0.24, 0.19, 0.13 and minority 0.20, 0.18, 0.10, 0.06, 0.05.", "The electrons with a U may settle in several states, and this is the lowest that a search found in this cell.", "The band gap is direct, at Γ. Both edges of the gap belong to the majority spin."]}, "run_times": {"relaxation_and_ground_state": ["The learned potential PET-OMat, first guess at the structure, which DFT may not use (28 atoms): 11 s on 4 vCPUs (AMD EPYC).", "r²SCAN+U single point, 9 runs (28 atoms): from 17 s (24 k-points, light settings) to 49 s (36 k-points, spin-polarised) on 4 vCPUs (Intel Xeon), summing to 5.3 min.", "r²SCAN+U single point, 11 runs (spin-polarised): from 11 s (56 atoms, 12 k-points, light settings) to 2.6 min (56 atoms, 96 k-points) on 16 vCPUs (Intel Xeon), summing to 9.3 min.", "r²SCAN+U search for the lowest filling of the orbitals, 2 runs (28 atoms, 12 k-points, spin-polarised, light settings): 41 to 77 s each on 4 vCPUs (Intel Xeon).", "r²SCAN+U relaxation (28 atoms, 36 k-points, spin-polarised, 8 steps): 35 s on 16 vCPUs (Intel Xeon).", "r²SCAN+U single point with band energies, 2 runs (28 atoms, 192 k-points, spin-polarised): 39 s (bands at 8 k-points) and 64 s (bands at 73 k-points) on 16 vCPUs (Intel Xeon).", "Together these used 3.6 vCPU-hours."]}}